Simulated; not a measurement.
{"series": "Core levels of the products of the adsorption of the compounds MEt3 on hydroxylated wurtzite ZnO(0001), with 5.6 bridging OH per nm²", "what_changes": "the central atom M", "about": "These values are gathered from the members' own records, and the series may have further members that aren't given here. A pair of members is compared in the methods that have both. The methods disagree on it if two put it in opposite orders, each by more than any stated margin, and it's otherwise too close to tell if one is within that margin. Signs are counted likewise. A percentage is null where the mean size is within the margin. Agreement between methods doesn't show that they're right.", "quantities": [{"quantity": "shift of the named atom's line from the free molecule's, in eV", "methods_and_checks": ["Plane-wave PAW DFT in VASP 6.6.1, as the difference of total energies with and without a core hole, corrected on a surface for the hole's periodic images. Each functional takes the same structure, which r²SCAN+rVV10 in our DFT code relaxed, mostly from a learned potential's proposal. Each element's binding energies are tied to one measured line, so the functionals' agreement on their size shows little, and it's their changes between members that test them. The runs have a frozen core, and on our test molecules r²SCAN's 2p shifts of Al, Si, P and S were on average 6 to 7% larger than all-electron PySCF's, by up to 0.6 eV, and some metals' were off by as large a share or more. A small shift whose initial- and final-state parts nearly cancel can be off by a larger one. A member with unlike atoms of an element gives the sort that its note names. Unless the quantity names an element, that atom can be of another element from one member to the next, as the one that binds comes first. Outside metals each face has its own zero, its vacuum level, so a change of binding energy between faces includes that of their potentials, and spectra wouldn't show it as it stands. Members can differ in their site and coverage, and their own records have the known errors."], "members": [{"member": "AlEt3", "note": "2p3/2 of Al in C4H10Al, bonded to 2 C, and to 2 O of the surface; counted from free AlEt3's Al bonded to 3 C; its own record has a doubt; its sort is unchecked against measurements", "r²SCAN": -2.51, "HSE06": -2.57, "PBEsol": -2.55}, {"member": "GaEt3", "note": "2p3/2 of Ga in C4H10Ga, bonded to 2 C, and to 2 O of the surface; counted from free GaEt3's Ga bonded to 3 C; its own record has a doubt; its sort is unchecked against measurements", "r²SCAN": -2.96, "HSE06": -2.99, "PBEsol": -2.92}], "agreement": {"margin": 0.1, "all methods": {"on_each_member's_sign": {"agree": 2, "disagree": 0}, "on_each_pair's_order": {"agree": 1, "disagree": 0}}, "HSE06 against r²SCAN": {"on_each_member's_sign": {"agree": 2, "disagree": 0}, "on_each_pair's_order": {"agree": 1, "disagree": 0}, "mean_difference": -0.045, "mean_absolute_difference_as_percent_of_the_mean_size": 1.6, "mean_absolute_difference_in_changes_between_members_as_percent_of_their_mean_size": 6.7}, "PBEsol against r²SCAN": {"on_each_member's_sign": {"agree": 2, "disagree": 0}, "on_each_pair's_order": {"agree": 1, "disagree": 0}, "mean_difference": 0.0, "mean_absolute_difference_as_percent_of_the_mean_size": 1.5, "mean_absolute_difference_in_changes_between_members_as_percent_of_their_mean_size": 17.8}}}, {"quantity": "C 1s binding energy from the clean face's vacuum level, in eV", "methods_and_checks": ["Plane-wave PAW DFT in VASP 6.6.1, as the difference of total energies with and without a core hole, corrected on a surface for the hole's periodic images. Each functional takes the same structure, which r²SCAN+rVV10 in our DFT code relaxed, mostly from a learned potential's proposal. Each element's binding energies are tied to one measured line, so the functionals' agreement on their size shows little, and it's their changes between members that test them. The runs have a frozen core, and on our test molecules r²SCAN's 2p shifts of Al, Si, P and S were on average 6 to 7% larger than all-electron PySCF's, by up to 0.6 eV, and some metals' were off by as large a share or more. A small shift whose initial- and final-state parts nearly cancel can be off by a larger one. A member with unlike atoms of an element gives the sort that its note names. Unless the quantity names an element, that atom can be of another element from one member to the next, as the one that binds comes first. Outside metals each face has its own zero, its vacuum level, so a change of binding energy between faces includes that of their potentials, and spectra wouldn't show it as it stands. Members can differ in their site and coverage, and their own records have the known errors."], "members": [{"member": "AlEt3", "note": "1s of C in C2H5, bonded to 2 H and C, and to Zn of the surface; its own record has a doubt; its sort is unchecked against measurements", "r²SCAN": 286.49, "HSE06": 286.43, "PBEsol": 286.7}, {"member": "GaEt3", "note": "1s of C in C2H5, bonded to 2 H and C, and to Zn of the surface; its own record has a doubt; its sort is unchecked against measurements", "r²SCAN": 286.24, "HSE06": 286.17, "PBEsol": 286.45}], "agreement": {"margin": 0.1, "all methods": {"on_each_member's_sign": {"agree": 2, "disagree": 0}, "on_each_pair's_order": {"agree": 1, "disagree": 0}}, "HSE06 against r²SCAN": {"on_each_member's_sign": {"agree": 2, "disagree": 0}, "on_each_pair's_order": {"agree": 1, "disagree": 0}, "mean_difference": -0.065, "mean_absolute_difference_as_percent_of_the_mean_size": 0.0, "mean_absolute_difference_in_changes_between_members_as_percent_of_their_mean_size": 4.0}, "PBEsol against r²SCAN": {"on_each_member's_sign": {"agree": 2, "disagree": 0}, "on_each_pair's_order": {"agree": 1, "disagree": 0}, "mean_difference": 0.21, "mean_absolute_difference_as_percent_of_the_mean_size": 0.1, "mean_absolute_difference_in_changes_between_members_as_percent_of_their_mean_size": 0.0}}}, {"quantity": "shift from the substrate's own line, of a surface atom that the species has changed, in eV", "methods_and_checks": ["Plane-wave PAW DFT in VASP 6.6.1, as the difference of total energies with and without a core hole, corrected on a surface for the hole's periodic images. Each functional takes the same structure, which r²SCAN+rVV10 in our DFT code relaxed, mostly from a learned potential's proposal. Each element's binding energies are tied to one measured line, so the functionals' agreement on their size shows little, and it's their changes between members that test them. The runs have a frozen core, and on our test molecules r²SCAN's 2p shifts of Al, Si, P and S were on average 6 to 7% larger than all-electron PySCF's, by up to 0.6 eV, and some metals' were off by as large a share or more. A small shift whose initial- and final-state parts nearly cancel can be off by a larger one. A member with unlike atoms of an element gives the sort that its note names. Unless the quantity names an element, that atom can be of another element from one member to the next, as the one that binds comes first. Outside metals each face has its own zero, its vacuum level, so a change of binding energy between faces includes that of their potentials, and spectra wouldn't show it as it stands. Members can differ in their site and coverage, and their own records have the known errors."], "members": [{"member": "AlEt3", "note": "2p3/2 of surface Zn bonded to 3 O, and to C of the species; its own record has a doubt; its sort is unchecked against measurements. Its polar slab has a field that, by a PBEsol test of one ending, lowers the top's lines against the substrate's own by roughly 0.2 eV, which can be most of a shift.", "r²SCAN": -0.33, "HSE06": -0.36, "PBEsol": -0.31}, {"member": "GaEt3", "note": "2p3/2 of surface Zn bonded to 3 O, and to C of the species; its own record has a doubt; its sort is unchecked against measurements. Its polar slab has a field that, by a PBEsol test of one ending, lowers the top's lines against the substrate's own by roughly 0.2 eV, which can be most of a shift.", "r²SCAN": -0.13, "HSE06": -0.17, "PBEsol": -0.12}], "agreement": {"margin": 0.1, "all methods": {"on_each_member's_sign": {"agree": 2, "disagree": 0}, "on_each_pair's_order": {"agree": 1, "disagree": 0}}, "HSE06 against r²SCAN": {"on_each_member's_sign": {"agree": 2, "disagree": 0}, "on_each_pair's_order": {"agree": 1, "disagree": 0}, "mean_difference": -0.035, "mean_absolute_difference_as_percent_of_the_mean_size": 15.2, "mean_absolute_difference_in_changes_between_members_as_percent_of_their_mean_size": 5.0}, "PBEsol against r²SCAN": {"on_each_member's_sign": {"agree": 2, "disagree": 0}, "on_each_pair's_order": {"agree": 1, "disagree": 0}, "mean_difference": 0.015, "mean_absolute_difference_as_percent_of_the_mean_size": 6.5, "mean_absolute_difference_in_changes_between_members_as_percent_of_their_mean_size": 5.0}}}]}